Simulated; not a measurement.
{"formula": "Sr2GeO4", "space_group": "Pna2_1", "property": "large polarons", "method": {"name": "r²SCAN, by Fröhlich's model and Feynman's solution of it, from the band masses, the Born charges and the vibrations at Γ", "program": "dft", "known_error": "In our tests on six simple semiconductors and halides, the electrons' coupling lay within 20% of the value that follows from measurements in five (listed by Devreese, arXiv:cond-mat/0004497) and was half of it in CuCl (whose measured phonon we took from memory), and holes, edges of d or f bands and compounds of Pb, Bi or Po weren't tested."}, "notes": ["Masses are in electron masses, at the polar phonons' energy from each band edge, and α is the Fröhlich coupling. The model leaves out short-range forces, which can trap a carrier whatever its α.", "The remaining notes are on the crystal's structure and ground state.", "The gap in r²SCAN is typically 20 to 30% too narrow, by our tests."], "caution": "Some of these results are doubtful; see the notes after them.", "structure": {"cell": {"a": 14.306, "b": 5.877, "c": 9.936}, "sites": [["Sr", "4a", 0.0442, 0.2237, 0], ["Sr", "4a", 0.1209, 0.203, 0.3672], ["Sr", "4a", 0.1286, 0.728, 0.7721], ["Sr", "4a", 0.2035, 0.7088, 0.142], ["Ge", "4a", 0.0207, 0.2723, 0.6536], ["Ge", "4a", 0.2355, 0.7188, 0.486], ["O", "4a", 0.005, 0.0458, 0.7651], ["O", "4a", 0.0301, 0.4782, 0.2221], ["O", "4a", 0.0433, 0.7865, 0.0051], ["O", "4a", 0.1232, 0.82, 0.5186], ["O", "4a", 0.1364, 0.3313, 0.6134], ["O", "4a", 0.2025, 0.1444, 0.135], ["O", "4a", 0.2038, 0.4652, 0.9305], ["O", "4a", 0.2478, 0.5074, 0.3624]], "relaxed_in": "r²SCAN", "starting_structure": "a calculated one from the Materials Project"}, "values": {"electron_frohlich_coupling": 2.59, "electron_polaron_binding_meV": 130, "electron_polaron_mass_m_e": 0.7, "hole_frohlich_coupling": 14.4, "hole_polaron_binding_meV": null, "hole_polaron_mass_m_e": null, "mean_longitudinal_polar_phonon_meV": 48}, "ground_state": {"method": "r²SCAN", "program": "dft", "energy_above_hull_meV_per_atom": 0, "magnetic_order": "none"}, "notes_on_the_results": {"notes": ["ε∞ is 3.23 and ε₀ is 12.6, and 1/ε∞ − 1/ε₀, as a mean over directions, is 0.230. The longitudinal polar modes that screen most lie between 29 and 99 meV. One mean stands for them only roughly.", "Electrons, at Γ: the conductivity mass is 0.42, and α uses ⟨√m⟩² = 0.42. Summed over the polar modes, α is 2.59, and with a mean phonon of 48 meV the length √(ħ/2mω) is 13.7 Å. The polaron is bound by 130 meV, and its mass is 0.70.", "Holes, at Γ: the conductivity mass is 7.5, and α uses ⟨√m⟩² = 13, over 3 bands. Summed over the polar modes, α is 14.41, and with a mean phonon of 49 meV the length √(ħ/2mω) is 2.4 Å. The polaron is bound by 1210 meV, and its mass is 65000. With the band's anisotropy, the coupling is taken to add to the polaron's mass as α = 26.13 would in a round band. The bands' mixing, which is left out, would make the polaron heavier. By direction and band, the masses run from about 1.1 to 110 or more, so one mass stands for them only roughly. The polaron's binding and mass count as no value, since so strongly coupled a carrier may well trap itself and hop, which a large polaron's model doesn't describe."]}, "run_times": {"this_property": ["r²SCAN DFPT Γ-point phonons, permittivity and Born charges with their ground state (56 atoms, 12 k-points, further k-points of its own for the field's response): 6.8 min on 16 vCPUs (AMD EPYC).", "r²SCAN single point with band energies (56 atoms, 12 k-points, bands at 56 k-points): 1.9 min on 16 vCPUs (AMD EPYC).", "Together these used 2.3 vCPU-hours."]}}